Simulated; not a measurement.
{"formula": "Mg6IrAg2", "space_group": "P-3m1", "property": "relaxed structure and formation energy", "method": {"name": "r²SCAN", "program": "dft", "known_error": "On alloys and other crystals with few anions or none in our tests, it missed measured formation enthalpies by 0.05 eV per atom and volumes by 1.5% on average. Its competing phases and elements may have used any of our builds. Put on one zero, their energies agreed within 0.13 meV per atom in nine of ten, but about one magnetic run in fifty ended in another state."}, "notes": ["A learned potential took the relaxation's first steps, and DFT finished it. No distortion of lower symmetry was looked for, except any that an order of spins or orbitals brings, so the crystal may be unstable against one.", "The values with spin–orbit coupling rest on a further run, with no atom moved. All the others leave it out.", "The hull is built from a list of measured and predicted phases of these elements, in the same method. Most of those were relaxed by a learned potential and then loosely by DFT, which in a few left the potential's cell as it was.", "In our tests the cohesive energies of 22 transition metals missed by 0.4 eV per atom on average, and a compound carries its elements' errors in proportion.", "The states at the Fermi level are averaged over about 0.1 eV.", "A label such as Mg1 counts that element's sites, in the structure's order.", "The formation energy is relative to hcp Mg, fcc Ir and fcc Ag.", "Our list of phases has no other structure of this formula, so none was compared."], "structure": {"cell": {"a": 4.667, "c": 8.725}, "sites": [["Mg", "2c", 0, 0, 0.3005], ["Mg", "2d", "1/3", "2/3", 0.085], ["Mg", "2d", "1/3", "2/3", 0.4431], ["Ir", "1a", 0, 0, 0], ["Ag", "2d", "1/3", "2/3", 0.7674]], "relaxed_in": "r²SCAN", "before_relaxation": {"source": "a calculated one from the Alexandria database", "space_group": "P-3m1", "cell": {"a": 4.702, "c": 8.796}, "sites": [["Mg", "2c", 0, 0, 0.3014], ["Mg", "2d", "1/3", "2/3", 0.0861], ["Mg", "2d", "1/3", "2/3", 0.4437], ["Ir", "1a", 0, 0, 0], ["Ag", "2d", "1/3", "2/3", 0.768]]}}, "values": {"formation_energy_eV_per_atom": -0.158, "energy_above_hull_meV_per_atom": 100, "cohesive_energy_eV_per_atom": 2.73, "band_gap_eV": 0.0, "states_at_fermi_level_per_eV_per_atom": 0.36, "unenhanced_sommerfeld_coefficient_mJ_per_K2_per_mol_of_atoms": 0.86, "density_g_per_cm3": 5.59, "volume_Å3_per_atom": 18.28, "magnetic_order": "none", "formation_energy_with_spin_orbit_eV_per_atom": -0.15, "band_gap_with_spin_orbit_eV": 0.0, "states_at_fermi_level_with_spin_orbit_per_eV_per_atom": 0.37, "dimensions_of_bonding": 3, "is_polar": false, "nearest_neighbours_Å": {"Mg–Ir": 2.62, "Mg–Ag": 2.76}, "neighbours": {"Mg1": "1 Ir at 2.62 Å, 3 Ag at 2.76 Å and 6 Mg (3 at 2.97 and 3 at 3.29 Å)", "Mg2": "4 Ag (1 at 2.77 and 3 at 2.99 Å), 3 Ir at 2.79 Å and 7 Mg (3 at 3.08, 1 at 3.12 and 3 at 3.29 Å)", "Mg3": "4 Ag (1 at 2.83 and 3 at 3.26 Å) and 7 Mg (3 at 2.87, 3 at 2.97 and 1 at 3.12 Å)", "Ir": "8 Mg (2 at 2.62 and 6 at 2.79 Å) [cube]", "Ag": "11 Mg at 2.76 to 3.26 Å"}, "shortest_distances_of_other_pairs_Å": {"Ir–Ag": 3.37}, "lowest_mixture_of_other_formulas": [{"formula": "MgAg", "space_group": "Pm-3m", "share_of_atoms": 0.444, "formation_energy_eV_per_atom": -0.211, "structure_is_from": "the Materials Project"}, {"formula": "Mg3Ir", "space_group": "P6_3cm", "share_of_atoms": 0.309, "formation_energy_eV_per_atom": -0.35, "structure_is_from": "the Materials Project"}, {"formula": "Mg44Ir7", "space_group": "F-43m", "share_of_atoms": 0.246, "formation_energy_eV_per_atom": -0.228, "structure_is_from": "the Materials Project"}], "energy_above_that_mixture_meV_per_atom": 100}, "notes_on_the_results": {"notes": ["No lower state came from starting with parallel or opposed spins."]}, "run_times": {"relaxation_and_ground_state": ["The learned potential PET-MAD, first guess at the structure, which DFT may not use (9 atoms): 12 s on 4 vCPUs (AMD EPYC).", "r²SCAN single point, 7 runs (9 atoms): from 8 s (243 k-points, light settings) to 18 s (648 k-points) on 4 vCPUs (Intel Xeon), summing to 95 s.", "r²SCAN single point, 3 runs (18 atoms, 128 k-points, spin-polarised, light settings): 14 to 24 s each on 16 vCPUs, summing to 53 s.", "r²SCAN relaxation (9 atoms, 288 k-points, 5 steps): 8 s on 16 vCPUs (AMD EPYC).", "r²SCAN single point with band energies (9 atoms, 375 k-points, bands at 161 k-points): 7 s on 16 vCPUs (AMD EPYC).", "r²SCAN single point with density of states (9 atoms, 144 k-points, 1,152-point k-mesh for the density of states): 15 s on 4 vCPUs (AMD EPYC).", "r²SCAN+SOC single point with density of states (9 atoms, 144 k-points, 1,152-point k-mesh for the density of states): 11 s on 16 vCPUs (AMD EPYC).", "Together these used 29 vCPU-minutes."]}}